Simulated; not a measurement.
{"formula": "ZrF4", "space_group": "I4_1/amd", "property": "spin–orbit splittings at the band edges", "method": {"name": "r²SCAN with spin–orbit coupling", "program": "dft", "known_error": "In our tests on 11 semiconductors with no atom heavier than tellurium, r²SCAN's split-off energies were typically 5% under the measured ones (in Carrier and Wei, arXiv:cond-mat/0403409), while its gaps are usually too narrow, and its spin splittings have had only one test against measurement (Sakano et al., arXiv:1205.3005)."}, "notes": ["The bands, and so the gap, were made self-consistent with spin–orbit coupling, with no atom moved.", "The crystal has an inversion, which with time reversal keeps every level twofold, so no band's spins are split.", "Coordinates of k are in the reciprocal axes of the conventional cell.", "The remaining notes are on the crystal's structure and ground state.", "The gap of a halide in r²SCAN is typically 25 to 35% too narrow, by our tests."], "values": {"r²SCAN_gap_without_the_coupling_eV": 6.51, "r²SCAN_gap_with_the_coupling_eV": 6.51, "valence_top_at": "Γ", "conduction_bottom_at": "near k = (0.17, 0, 0)", "valence_spin_splitting_meV": 0, "valence_spin_splitting_coefficient_α_eV_Å": 0, "conduction_spin_splitting_meV": 0, "conduction_spin_splitting_coefficient_α_eV_Å": 0}, "structure": {"origin_choice": 2, "cell": {"a": 6.532, "c": 5.676}, "sites": [["Zr", "4a", 0, 0.75, 0.125], ["F", "16h", 0, 0.0603, 0.1921]], "relaxed_in": "r²SCAN", "starting_structure": "a calculated one from the Alexandria database"}, "ground_state": {"method": "r²SCAN", "program": "dft", "energy_above_hull_meV_per_atom": 49, "magnetic_order": "none"}, "notes_on_the_results": {"notes": ["Without the coupling, neither edge is a threefold level that lies clear of the other bands, so no split-off energy is given.", "The remaining notes are on the crystal's structure and ground state.", "The crystal lies 49 meV per atom above another structure of this formula, a measured one (COD 2019609) in space group P2_1/c."]}, "run_times": {"this_property": ["r²SCAN+SOC single point with band energies (10 atoms, 72 k-points, with a search for the band edges over many further k-points): 11 s on 16 vCPUs (Intel Xeon)."]}}